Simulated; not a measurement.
{"formula": "GdWN3", "space_group": "P2_1/m", "property": "orbital make-up of the electronic states", "method": {"name": "r²SCAN, with Löwdin's projections of the states", "program": "our DFT code", "known_error": "In our tests on 61 crystals, our DFT code and VASP agreed within 0.05 eV on a centre and 1 point on a share nine times in ten, but another choice of orbitals often changes a share by 10 to 60% of itself, and typically moves a centre by 0.1 eV, or by 0.3 for an early metal's d and 0.7 for a metal's p."}, "notes": ["Our DFT code projects the states on free atoms' orbitals, made orthogonal by Löwdin's method, and our own script averages over energy, so counts and shares are approximate.", "A shell's centre is the mean energy of the middle 80% of its filled states, over all its element's atoms, and its marks are the means around their 10% and 90% points. Its count includes its share of the bonds, so a formally empty shell has one too.", "What a shell has below the lowest energy that is counted, as in the 2s bands of N, O and F, is left out, so its count can be short.", "r²SCAN puts Gd's filled 4f states about 3 eV too high, and its empty ones too low.", "Energies are from the valence-band top, and states are counted down to −12 eV. A shell may have gaps between its marks, so its centre is a mean and needn't be a level. Weight in a distant band can pull a mark far out, and the centre too.", "The shares of the highest filled and the lowest empty state are means over any states that are degenerate with them. Those within 0.3 eV can differ, since a flatter band nearby can outweigh that state.", "The rest of the states lies in shells that aren't named, such as most elements' outer s, or in no orbital, as between the atoms. Most metals' empty p shells aren't projected on, so their neighbours' counts and shares take in part of that weight.", "The d shell of Gd is wide enough to take in part of the neighbours' states, so its weight in the filled states can be too high.", "These states are calculated without spin–orbit coupling, which would split Gd 4f and W 5d.", "The remaining notes are on the crystal's structure and ground state.", "The gap in r²SCAN is typically 20 to 30% too narrow, by our tests.", "r²SCAN can choose the wrong magnetic order, or give one to a crystal that really has none."], "caution": "The crystal's structure or ground state is in some doubt; see the notes after the results.", "values": {"filled_shells": {"Gd 5d": {"electrons_per_atom": 1.3, "centre_eV": -2.64, "lower_mark_eV": -4.2, "upper_mark_eV": -0.9}, "Gd 4f": {"electrons_per_atom": 7.1, "centre_eV": -3.28, "lower_mark_eV": -3.5, "upper_mark_eV": -2.9}, "W 5d": {"electrons_per_atom": 3.4, "centre_eV": -3.82, "lower_mark_eV": -5.4, "upper_mark_eV": -1.9}, "N 2p": {"electrons_per_atom": 4.1, "centre_eV": -2.48, "lower_mark_eV": -4.9, "upper_mark_eV": -0.6}}, "shares_within_0.3_eV_of_the_valence_band_top_percent": {"N 2p": 89, "Gd 5d": 3, "Gd 4f": 2, "W 5d": 2, "the rest": 4}, "shares_within_0.3_eV_of_the_conduction_band_bottom_percent": {"W 5d": 61, "Gd 5d": 19, "N 2p": 14, "Gd 4f": 3, "the rest": 2}, "shares_of_the_highest_filled_state_percent": {"N 2p": 90, "Gd 5d": 3, "Gd 4f": 2, "W 5d": 2, "the rest": 3}, "shares_of_the_lowest_empty_state_percent": {"W 5d": 65, "Gd 5d": 20, "N 2p": 13, "Gd 4f": 2, "the rest": 1}}, "structure": {"cell": {"a": 5.642, "b": 3.718, "c": 8.023, "beta": 109.98}, "sites": [["Gd", "2e", 0.2248, 0.25, 0.183], ["W", "2e", 0.1557, 0.25, 0.6725], ["N", "2e", 0.0703, 0.25, 0.8762], ["N", "2e", 0.4917, 0.25, 0.7332], ["N", "2e", 0.9849, 0.25, 0.3905]], "relaxed_in": "r²SCAN", "starting_structure": "a calculated one from the Open Quantum Materials Database"}, "ground_state": {"method": "r²SCAN", "program": "our DFT code", "energy_above_hull_meV_per_atom": 8, "magnetic_order": "antiferromagnetic"}, "notes_on_the_results": {"notes": ["The remaining notes are on the crystal's structure and ground state.", "The crystal lies 8 meV per atom above another structure of this formula, one built by analogy with a form of YWN₃, in space group C2/c."]}, "run_times": {"this_property": ["Our DFT code, r²SCAN single point with density of states (20 atoms, 80 k-points, 704-point k-mesh for the density of states, spin-polarised): 3.4 min on 16 vCPUs (Intel Xeon)."]}}